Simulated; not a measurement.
{"material": "Pb on CdSe(10-10)", "family": "semiconductors under one contact", "design": {"semiconductor": "CdSe", "face": "(10-10)", "contact": "Pb"}, "name": "Pb on CdSe(10-10)", "semiconductor": "CdSe", "semiconductor_face": "(10-10)", "contact": "Pb", "contact_structure": "fcc", "contact_space_group": "Fm-3m", "spin": "none, so any magnetic order is left out", "terminating_element": null, "segregated_element": null, "method": "Periodic cells of alternating semiconductor and contact, each with two interfaces and its own orientation of the contact, which takes the strain. The learned potential PET-MAD chose each cell's endings and arrangement. Our DFT code then relaxed all but the semiconductor's middle in r²SCAN (PAW, 480 eV). A barrier joins r²SCAN's Fermi level to the bulk's HSE06 band edges through the electrostatic potential in that middle, with spin–orbit coupling in the valence edge. It and the interface energy are means of the cell's two interfaces. The interface energy is against the bulk semiconductor and the strained contact, whose strain energy is the learned potential's, at the chemical potentials given, and against the pure element for any added atoms. A relaxation has settled once its forces are under 0.12 eV/Å and the next step promises under 0.03 eV, or once they are under 0.35 eV/Å and two steps have gained under 0.03 eV.", "check_against_measurements": {"summary": "The calculated electron barriers were compared with 84 published values, for cleanly laid metals and a few silicides on 16 semiconductors, and their difference between two semiconductors under one contact was 0.42 eV off (root mean square), or 0.38 eV without two partly finished cases. Diamond, SiC, GaN and ZnO were then set aside, as their barriers had been 0.6 to 1.2 eV off in separate checks of changing the contact, and on the other eleven it was 0.30 eV off, against 0.58 eV for predicting none, with barriers that were 0.16 eV too low on average, and nearly 0.4 eV on ZnS, ZnTe and CdTe. The difference between two contacts on one III–V crystal was worse than predicting none, and so was that between two nitrides or other such compounds on Si or Ge. On Ge, counting a later comparison, six of the seven contacts that were calculated under 0.35 eV measure 0.49 to 0.60. The ordered alloys, InAs, GaSb, AlSb, AlP, BP, BAs, BeTe, CdSe, the polar faces of CdS, compound contacts on any of these but Si and Ge, hole barriers, interface energies and the effect of changing the face are unchecked.", "properties": {"electron barrier": {"bar": "missed, with an error in a change of 0.42 eV, against a bar of 0.40 and 1.50 for predicting no change, once two partly finished cases are counted", "least_change_taken_as_resolved": "0.45 eV"}}, "failed": {"a barrier's change between two contacts on one III–V crystal": "an error in a change of 0.22 eV, against a bar of 0.40 and 0.17 for predicting no change", "a barrier's change between two nitrides or other such compounds on Si or Ge": "an error in a change of 0.36 eV, against a bar of 0.40 and 0.26 for predicting no change"}}, "notes": ["every interface is clean and at 0 K; the search lets the outer 3 to 4 Å of each crystal mix, which for a reactive metal can take up most or all of the contact, as that may be only 11 Å thick", "the search is short and can miss the lowest arrangement, and the barriers have no image lowering or band bending", "the k-mesh is shifted to leave out the zone's centre, so states at a band's very edge aren't sampled; a negative barrier means that the Fermi level lies in the band, and its size is rough", "VASP supplied the band edges' small steps from the k-mesh to the true extrema, and the spin–orbit shift"], "caution": "Some of these results are doubtful; see the notes after them.", "electron_barrier_eV": -0.17, "hole_barrier_eV": 1.59, "hse06_band_gap_eV": 1.41, "interface_energy_J_per_m2": 0.17, "values_are": "means over the cells", "cells_without_a_result": 0, "barrier_standard_error_eV": 0.08, "barrier_standard_error_is": "from the 0.14 eV by which such a contact's cells usually scatter", "chemical_potentials_against_the_elements_eV": {"Cd": -0.76, "Se": -0.76, "Pb": 0.0}, "cells": [{"contact_face": "(100)", "contact_strains_percent": [5.4, 0.4], "area_angstrom2": 92.4, "formula": "Cd32Pb39Se40", "electron_barrier_eV": -0.18, "hole_barrier_eV": 1.59, "interface_energy_J_per_m2": 0.17, "k_mesh": [4, 2, 1], "largest_force_eV_per_angstrom": 0.082, "relaxation_settled": true, "thickest_mixed_layer_angstrom": 1.8, "contact_atoms": 39, "contact_atoms_over_3.6_angstrom_from_the_semiconductors": 25, "structure_from_the_learned_potential": {"lattice_angstrom": [[4.346, 7.089, 0.0], [-8.692, 7.089, 0.0], [4.967, -2.498, 37.436]], "species": ["Pb", "Pb", "Pb", "Pb", "Pb", "Pb", "Pb", "Pb", "Pb", "Pb", "Se", "Pb", "Pb", "Pb", "Se", "Se", "Se", "Se", "Se", "Se", "Cd", "Cd", "Cd", "Cd", "Se", "Cd", "Se", "Cd", "Se", "Cd", "Se", "Cd", "Se", "Cd", "Se", "Cd", "Se", "Cd", "Se", "Cd", "Se", "Cd", "Se", "Cd", "Se", "Cd", "Se", "Cd", "Se", "Cd", "Se", "Cd", "Se", "Cd", "Se", "Cd", "Se", "Cd", "Se", "Cd", "Se", "Cd", "Se", "Cd", "Se", "Cd", "Se", "Cd", "Se", "Cd", "Se", "Se", "Cd", "Se", "Cd", "Se", "Cd", "Cd", "Se", "Se", "Cd", "Se", "Pb", "Se", "Se", "Pb", "Pb", "Se", "Pb", "Pb", "Pb", "Pb", "Pb", "Pb", "Pb", "Pb", "Pb", "Pb", "Pb", "Pb", "Pb", "Pb", "Pb", "Pb", "Pb", "Pb", "Pb", "Pb", "Pb", "Pb", "Pb"], "cartesian_positions_angstrom": [[-2.468, 6.983, -14.819], [2.235, 5.886, -14.676], [-7.75, 7.995, -14.613], [-6.105, 4.92, -14.651], [-0.779, 3.885, -14.627], [-4.568, 10.096, -14.539], [0.309, 9.007, -14.524], [-0.117, 6.633, -12.264], [-4.549, 7.195, -12.23], [-4.467, 13.44, -11.986], [-4.239, 4.313, -11.893], [1.932, 3.889, -11.04], [-2.474, 10.742, -10.898], [-1.676, 3.546, -10.897], [2.097, 7.81, -10.712], [-2.216, 7.916, -10.64], [-6.776, 8.09, -10.597], [2.176, 4.388, -8.225], [-2.154, 4.38, -8.177], [-2.152, 11.522, -8.167], [-6.526, 7.121, -8.121], [2.168, 7.06, -8.127], [-2.186, 7.045, -8.103], [0.015, 10.614, -6.878], [-0.008, 7.955, -6.912], [-4.337, 10.649, -6.888], [-4.348, 7.98, -6.902], [0.018, 3.548, -6.876], [-0.023, 0.881, -6.897], [0.0, 7.088, -4.391], [0.0, 4.424, -4.391], [-4.346, 7.088, -4.391], [-4.346, 4.424, -4.391], [-4.346, 14.177, -4.391], [-4.346, 11.513, -4.391], [-2.173, 3.544, -3.136], [2.173, 7.968, -3.136], [-2.173, 10.633, -3.136], [-2.173, 7.968, -3.136], [-6.519, 10.633, -3.136], [-6.519, 7.968, -3.136], [2.173, 7.088, -0.627], [2.173, 4.424, -0.627], [-2.173, 7.088, -0.627], [-2.173, 4.424, -0.627], [-6.519, 7.088, -0.627], [-2.173, 11.513, -0.627], [0.0, 3.544, 0.627], [0.0, 0.879, 0.627], [0.0, 10.633, 0.627], [0.0, 7.968, 0.627], [-4.346, 10.633, 0.627], [-4.346, 7.968, 0.627], [-4.346, 14.177, 3.136], [-4.346, 11.513, 3.136], [0.0, 7.088, 3.136], [0.0, 4.424, 3.136], [-4.346, 7.088, 3.136], [-4.346, 4.424, 3.136], [-6.519, 10.633, 4.391], [-6.519, 7.968, 4.391], [-2.173, 3.544, 4.391], [2.173, 7.968, 4.391], [-2.173, 10.633, 4.391], [-2.173, 7.968, 4.391], [-6.48, 7.059, 6.872], [-2.146, 11.49, 6.928], [2.13, 7.04, 6.845], [2.209, 4.396, 6.906], [-2.249, 7.1, 6.888], [-2.216, 4.432, 6.931], [-0.025, 7.994, 8.039], [-0.004, 3.486, 8.002], [-0.018, 0.832, 8.072], [-4.319, 10.66, 8.208], [-4.376, 7.979, 8.264], [-4.343, 3.577, 8.289], [0.148, 6.899, 10.376], [0.174, 4.187, 10.598], [-4.158, 11.783, 10.655], [-4.3, 6.976, 10.731], [-4.607, 4.326, 10.824], [-8.236, 7.564, 10.834], [2.172, 8.042, 11.757], [-1.913, 7.194, 12.022], [-2.222, 3.904, 12.274], [2.396, 4.247, 12.43], [-5.364, 8.639, 12.632], [-2.731, 9.926, 12.589], [0.378, 7.481, 14.103], [-5.17, 5.994, 15.614], [-7.159, 9.01, 15.599], [-3.955, 11.126, 15.716], [-3.309, 3.158, 15.688], [-0.336, 4.719, 15.705], [3.167, 7.018, 15.753], [-2.418, 8.044, 15.823], [-2.751, 5.54, 18.053], [-4.82, 8.572, 17.971], [2.154, 4.464, 17.93], [0.38, 7.475, 17.787], [-1.446, 10.543, 17.898], [-7.578, 6.448, 18.004], [-0.921, 2.4, 18.033], [-2.042, 8.031, 20.537], [-3.856, 11.032, 20.467], [2.813, 7.023, 20.524], [-3.458, 3.015, 20.488], [-5.244, 6.024, 20.623], [-7.163, 9.092, 20.646], [-0.191, 5.031, 20.63]]}, "structure_relaxed_in_r2scan": {"lattice_angstrom": [[4.346, 7.089, 0.0], [-8.692, 7.089, 0.0], [4.945, -2.545, 37.35]], "species": ["Pb", "Pb", "Pb", "Pb", "Pb", "Pb", "Pb", "Pb", "Pb", "Pb", "Se", "Pb", "Pb", "Pb", "Se", "Se", "Se", "Se", "Se", "Se", "Cd", "Cd", "Cd", "Cd", "Se", "Cd", "Se", "Cd", "Se", "Cd", "Se", "Cd", "Se", "Cd", "Se", "Cd", "Se", "Cd", "Se", "Cd", "Se", "Cd", "Se", "Cd", "Se", "Cd", "Se", "Cd", "Se", "Cd", "Se", "Cd", "Se", "Cd", "Se", "Cd", "Se", "Cd", "Se", "Cd", "Se", "Cd", "Se", "Cd", "Se", "Cd", "Se", "Cd", "Se", "Cd", "Se", "Se", "Cd", "Se", "Cd", "Se", "Cd", "Cd", "Se", "Se", "Cd", "Se", "Pb", "Se", "Se", "Pb", "Pb", "Se", "Pb", "Pb", "Pb", "Pb", "Pb", "Pb", "Pb", "Pb", "Pb", "Pb", "Pb", "Pb", "Pb", "Pb", "Pb", "Pb", "Pb", "Pb", "Pb", "Pb", "Pb", "Pb", "Pb"], "cartesian_positions_angstrom": [[-2.382, 7.031, -14.768], [2.174, 5.979, -14.633], [-7.67, 8.032, -14.649], [-6.176, 4.919, -14.602], [-0.726, 3.958, -14.62], [-4.583, 10.109, -14.497], [0.313, 9.009, -14.488], [-0.086, 6.59, -12.147], [-4.568, 7.173, -12.226], [-4.398, 13.457, -12.045], [-4.253, 4.296, -11.955], [1.98, 3.861, -11.087], [-2.5, 10.724, -10.916], [-1.676, 3.555, -10.916], [2.129, 7.81, -10.72], [-2.257, 7.888, -10.617], [-6.832, 8.073, -10.576], [2.18, 4.385, -8.224], [-2.15, 4.382, -8.167], [-2.159, 11.528, -8.156], [-6.542, 7.116, -8.122], [2.166, 7.05, -8.162], [-2.199, 7.044, -8.104], [0.014, 10.613, -6.907], [-0.006, 7.952, -6.905], [-4.34, 10.655, -6.913], [-4.361, 7.982, -6.885], [0.026, 3.548, -6.899], [-0.038, 0.881, -6.879], [0.0, 7.088, -4.391], [0.0, 4.424, -4.391], [-4.346, 7.088, -4.391], [-4.346, 4.424, -4.391], [-4.346, 14.177, -4.391], [-4.346, 11.513, -4.391], [-2.173, 3.544, -3.136], [2.173, 7.968, -3.136], [-2.173, 10.633, -3.136], [-2.173, 7.968, -3.136], [-6.519, 10.633, -3.136], [-6.519, 7.968, -3.136], [2.173, 7.088, -0.627], [2.173, 4.424, -0.627], [-2.173, 7.088, -0.627], [-2.173, 4.424, -0.627], [-6.519, 7.088, -0.627], [-2.173, 11.513, -0.627], [0.0, 3.544, 0.627], [0.0, 0.879, 0.627], [0.0, 10.633, 0.627], [0.0, 7.968, 0.627], [-4.346, 10.633, 0.627], [-4.346, 7.968, 0.627], [-4.346, 14.177, 3.136], [-4.346, 11.513, 3.136], [0.0, 7.088, 3.136], [0.0, 4.424, 3.136], [-4.346, 7.088, 3.136], [-4.346, 4.424, 3.136], [-6.519, 10.633, 4.391], [-6.519, 7.968, 4.391], [-2.173, 3.544, 4.391], [2.173, 7.968, 4.391], [-2.173, 10.633, 4.391], [-2.173, 7.968, 4.391], [-6.475, 7.057, 6.89], [-2.149, 11.488, 6.918], [2.14, 7.04, 6.867], [2.216, 4.397, 6.896], [-2.25, 7.102, 6.911], [-2.215, 4.434, 6.918], [-0.02, 7.996, 8.032], [-0.001, 3.484, 8.015], [-0.007, 0.836, 8.062], [-4.319, 10.68, 8.253], [-4.376, 7.992, 8.26], [-4.341, 3.581, 8.305], [0.162, 6.904, 10.395], [0.181, 4.19, 10.584], [-4.172, 11.771, 10.684], [-4.321, 6.967, 10.741], [-4.635, 4.331, 10.806], [-8.235, 7.546, 10.859], [2.165, 8.035, 11.766], [-1.926, 7.172, 11.996], [-2.226, 3.913, 12.27], [2.373, 4.226, 12.457], [-5.427, 8.604, 12.611], [-2.746, 9.884, 12.654], [0.367, 7.473, 14.13], [-5.196, 5.945, 15.571], [-7.21, 9.02, 15.611], [-3.876, 11.151, 15.769], [-3.282, 3.125, 15.676], [-0.36, 4.699, 15.692], [3.185, 7.071, 15.769], [-2.462, 8.114, 15.831], [-2.769, 5.553, 18.023], [-4.885, 8.534, 17.948], [2.248, 4.469, 17.873], [0.435, 7.496, 17.778], [-1.385, 10.567, 17.88], [-7.547, 6.452, 18.036], [-0.89, 2.473, 18.119], [-2.026, 8.041, 20.494], [-3.848, 10.98, 20.342], [2.815, 7.038, 20.428], [-3.547, 2.992, 20.454], [-5.226, 6.084, 20.579], [-7.175, 9.099, 20.655], [-0.086, 5.048, 20.589]]}}, {"contact_face": "(311)", "contact_strains_percent": [6.5, 4.8], "area_angstrom2": 92.4, "formula": "Cd33Pb36Se41", "electron_barrier_eV": -0.22, "hole_barrier_eV": 1.64, "interface_energy_J_per_m2": 0.13, "rough_electron_barriers_at_the_semiconductors_upper_and_lower_faces_from_the_field_in_its_middle_eV": [-0.31, -0.13], "k_mesh": [4, 2, 1], "largest_force_eV_per_angstrom": 0.079, "relaxation_settled": true, "thickest_mixed_layer_angstrom": 1.5, "contact_atoms": 36, "contact_atoms_over_3.6_angstrom_from_the_semiconductors": 23, "structure_from_the_learned_potential": {"lattice_angstrom": [[4.346, 7.089, 0.0], [-8.692, 7.089, 0.0], [1.97, -0.204, 36.814]], "species": ["Pb", "Pb", "Pb", "Pb", "Pb", "Pb", "Pb", "Pb", "Pb", "Pb", "Pb", "Pb", "Se", "Se", "Se", "Cd", "Cd", "Se", "Se", "Se", "Cd", "Se", "Se", "Cd", "Cd", "Se", "Cd", "Cd", "Se", "Cd", "Se", "Cd", "Se", "Cd", "Se", "Cd", "Se", "Cd", "Se", "Cd", "Se", "Cd", "Se", "Cd", "Se", "Cd", "Se", "Cd", "Se", "Cd", "Se", "Cd", "Se", "Cd", "Se", "Cd", "Se", "Cd", "Se", "Cd", "Se", "Cd", "Se", "Cd", "Se", "Cd", "Se", "Cd", "Se", "Cd", "Se", "Cd", "Se", "Cd", "Se", "Se", "Se", "Se", "Cd", "Cd", "Cd", "Pb", "Se", "Se", "Pb", "Se", "Pb", "Se", "Se", "Pb", "Pb", "Pb", "Pb", "Pb", "Pb", "Pb", "Pb", "Pb", "Pb", "Pb", "Pb", "Pb", "Pb", "Pb", "Pb", "Pb", "Pb", "Pb", "Pb", "Pb"], "cartesian_positions_angstrom": [[-6.563, 9.572, -15.471], [-7.226, 12.694, -16.067], [-3.744, 1.813, -17.087], [-3.864, 4.845, -15.865], [-6.843, 5.934, -15.278], [-1.683, 7.347, -15.326], [-9.401, 7.968, -15.684], [-0.907, 4.024, -14.643], [-3.644, 10.117, -14.404], [0.018, 0.161, -12.314], [-4.355, 7.063, -12.556], [0.0, 7.318, -12.322], [-0.023, 4.491, -11.867], [-4.332, 11.533, -11.876], [-4.336, 4.226, -12.179], [2.181, 3.549, -10.631], [-2.265, 3.632, -10.64], [-6.446, 7.941, -10.696], [2.205, 8.001, -10.586], [-2.243, 7.93, -10.706], [-2.074, 10.661, -10.671], [2.166, 4.392, -8.136], [-2.184, 4.413, -8.136], [-6.506, 7.047, -8.133], [2.175, 7.044, -8.074], [-2.164, 11.482, -8.168], [-2.172, 7.066, -8.146], [-0.004, 10.63, -6.872], [-0.01, 7.966, -6.914], [-4.336, 10.624, -6.879], [-4.343, 7.963, -6.92], [-0.012, 3.53, -6.873], [0.018, 0.868, -6.915], [0.0, 7.088, -4.391], [0.0, 4.424, -4.391], [-4.346, 7.088, -4.391], [-4.346, 4.424, -4.391], [-4.346, 14.177, -4.391], [-4.346, 11.513, -4.391], [-2.173, 3.544, -3.136], [2.173, 7.968, -3.136], [-2.173, 10.633, -3.136], [-2.173, 7.968, -3.136], [-6.519, 10.633, -3.136], [-6.519, 7.968, -3.136], [2.173, 7.088, -0.627], [2.173, 4.424, -0.627], [-2.173, 7.088, -0.627], [-2.173, 4.424, -0.627], [-6.519, 7.088, -0.627], [-2.173, 11.513, -0.627], [0.0, 3.544, 0.627], [0.0, 0.879, 0.627], [0.0, 10.633, 0.627], [0.0, 7.968, 0.627], [-4.346, 10.633, 0.627], [-4.346, 7.968, 0.627], [-4.346, 14.177, 3.136], [-4.346, 11.513, 3.136], [0.0, 7.088, 3.136], [0.0, 4.424, 3.136], [-4.346, 7.088, 3.136], [-4.346, 4.424, 3.136], [-6.519, 10.633, 4.391], [-6.519, 7.968, 4.391], [-2.173, 3.544, 4.391], [2.173, 7.968, 4.391], [-2.173, 10.633, 4.391], [-2.173, 7.968, 4.391], [-6.397, 7.059, 6.82], [-2.078, 11.489, 6.97], [2.189, 7.047, 6.838], [2.154, 4.396, 6.937], [-2.175, 6.994, 6.836], [-2.256, 4.335, 6.976], [-4.288, 8.098, 8.03], [0.068, 0.872, 7.998], [0.0, 7.705, 8.209], [-4.32, 10.759, 8.162], [-0.013, 10.351, 8.231], [-0.029, 3.557, 8.194], [-4.796, 6.485, 10.297], [-4.319, 11.578, 10.721], [-0.245, 4.282, 10.788], [-0.503, 0.232, 10.678], [-4.336, 3.364, 11.0], [0.012, 7.305, 11.102], [-2.729, 7.663, 11.831], [-6.718, 8.006, 11.78], [-2.354, 10.454, 12.563], [2.005, 3.733, 12.431], [-3.465, 6.222, 14.327], [-2.102, 3.537, 13.018], [2.553, 7.434, 13.799], [-2.87, 13.725, 14.443], [-0.084, 5.756, 14.875], [0.241, 2.486, 15.615], [-1.893, 8.034, 16.509], [3.021, 4.814, 15.784], [1.445, 8.615, 16.544], [-5.165, 3.968, 16.058], [-5.121, 8.755, 15.919], [4.487, 6.853, 17.838], [-2.123, 4.662, 17.479], [-2.443, 7.584, 19.645], [-3.608, 10.695, 18.384], [1.856, 2.729, 18.63], [0.942, 5.849, 18.452], [-0.378, 10.315, 19.317], [-5.327, 6.402, 18.31]]}, "structure_relaxed_in_r2scan": {"lattice_angstrom": [[4.346, 7.089, 0.0], [-8.692, 7.089, 0.0], [1.985, -0.303, 36.816]], "species": ["Pb", "Pb", "Pb", "Pb", "Pb", "Pb", "Pb", "Pb", "Pb", "Pb", "Pb", "Pb", "Se", "Se", "Se", "Cd", "Cd", "Se", "Se", "Se", "Cd", "Se", "Se", "Cd", "Cd", "Se", "Cd", "Cd", "Se", "Cd", "Se", "Cd", "Se", "Cd", "Se", "Cd", "Se", "Cd", "Se", "Cd", "Se", "Cd", "Se", "Cd", "Se", "Cd", "Se", "Cd", "Se", "Cd", "Se", "Cd", "Se", "Cd", "Se", "Cd", "Se", "Cd", "Se", "Cd", "Se", "Cd", "Se", "Cd", "Se", "Cd", "Se", "Cd", "Se", "Cd", "Se", "Cd", "Se", "Cd", "Se", "Se", "Se", "Se", "Cd", "Cd", "Cd", "Pb", "Se", "Se", "Pb", "Se", "Pb", "Se", "Se", "Pb", "Pb", "Pb", "Pb", "Pb", "Pb", "Pb", "Pb", "Pb", "Pb", "Pb", "Pb", "Pb", "Pb", "Pb", "Pb", "Pb", "Pb", "Pb", "Pb", "Pb"], "cartesian_positions_angstrom": [[-6.585, 9.73, -15.488], [-7.285, 12.753, -16.194], [-3.693, 1.937, -17.196], [-3.857, 4.98, -15.96], [-6.812, 5.733, -15.15], [-1.594, 7.391, -15.312], [-9.299, 7.851, -15.822], [-0.921, 4.094, -14.588], [-3.6, 9.952, -14.38], [0.009, 0.182, -12.315], [-4.356, 6.988, -12.589], [-0.043, 7.323, -12.27], [-0.037, 4.492, -11.794], [-4.336, 11.556, -11.871], [-4.334, 4.14, -12.149], [2.2, 3.56, -10.645], [-2.272, 3.614, -10.61], [-6.436, 7.958, -10.709], [2.204, 7.995, -10.567], [-2.305, 7.935, -10.678], [-2.108, 10.662, -10.684], [2.165, 4.393, -8.12], [-2.188, 4.42, -8.097], [-6.513, 7.063, -8.184], [2.174, 7.042, -8.093], [-2.168, 11.492, -8.16], [-2.182, 7.071, -8.158], [-0.016, 10.619, -6.885], [-0.015, 7.959, -6.902], [-4.338, 10.618, -6.897], [-4.355, 7.958, -6.905], [-0.009, 3.516, -6.888], [0.02, 0.857, -6.902], [0.0, 7.088, -4.391], [0.0, 4.424, -4.391], [-4.346, 7.088, -4.391], [-4.346, 4.424, -4.391], [-4.346, 14.177, -4.391], [-4.346, 11.513, -4.391], [-2.173, 3.544, -3.136], [2.173, 7.968, -3.136], [-2.173, 10.633, -3.136], [-2.173, 7.968, -3.136], [-6.519, 10.633, -3.136], [-6.519, 7.968, -3.136], [2.173, 7.088, -0.627], [2.173, 4.424, -0.627], [-2.173, 7.088, -0.627], [-2.173, 4.424, -0.627], [-6.519, 7.088, -0.627], [-2.173, 11.513, -0.627], [0.0, 3.544, 0.627], [0.0, 0.879, 0.627], [0.0, 10.633, 0.627], [0.0, 7.968, 0.627], [-4.346, 10.633, 0.627], [-4.346, 7.968, 0.627], [-4.346, 14.177, 3.136], [-4.346, 11.513, 3.136], [0.0, 7.088, 3.136], [0.0, 4.424, 3.136], [-4.346, 7.088, 3.136], [-4.346, 4.424, 3.136], [-6.519, 10.633, 4.391], [-6.519, 7.968, 4.391], [-2.173, 3.544, 4.391], [2.173, 7.968, 4.391], [-2.173, 10.633, 4.391], [-2.173, 7.968, 4.391], [-6.41, 7.067, 6.848], [-2.092, 11.494, 6.944], [2.205, 7.055, 6.863], [2.168, 4.402, 6.918], [-2.173, 6.983, 6.854], [-2.263, 4.329, 6.956], [-4.287, 8.073, 8.027], [0.072, 0.896, 7.998], [0.004, 7.722, 8.177], [-4.315, 10.724, 8.167], [-0.039, 10.365, 8.236], [-0.021, 3.57, 8.185], [-4.768, 6.53, 10.415], [-4.326, 11.608, 10.68], [-0.227, 4.34, 10.746], [-0.473, 0.263, 10.738], [-4.338, 3.449, 10.945], [0.048, 7.303, 11.105], [-2.661, 7.708, 11.866], [-6.715, 8.036, 11.905], [-2.375, 10.527, 12.493], [1.996, 3.835, 12.484], [-3.508, 6.125, 14.283], [-2.026, 3.519, 12.963], [2.603, 7.437, 13.846], [-2.915, 13.566, 14.422], [-0.118, 5.771, 14.733], [0.15, 2.543, 15.635], [-2.006, 7.993, 16.44], [2.913, 4.784, 15.895], [1.276, 8.642, 16.424], [-5.129, 4.036, 16.211], [-5.388, 8.693, 16.051], [4.67, 6.812, 17.782], [-2.015, 4.679, 17.405], [-2.41, 7.605, 19.627], [-3.617, 10.614, 18.306], [1.756, 2.827, 18.754], [0.907, 6.012, 18.396], [-0.372, 10.198, 19.364], [-5.233, 6.318, 18.534]]}}, {"contact_face": "(111)", "contact_strains_percent": [6.5, 0.3], "area_angstrom2": 92.4, "formula": "Cd33Pb34Se39", "electron_barrier_eV": -0.11, "hole_barrier_eV": 1.53, "interface_energy_J_per_m2": 0.21, "rough_electron_barriers_at_the_semiconductors_upper_and_lower_faces_from_the_field_in_its_middle_eV": [0.04, -0.26], "k_mesh": [4, 2, 1], "largest_force_eV_per_angstrom": 0.064, "relaxation_settled": true, "thickest_mixed_layer_angstrom": 0.0, "contact_atoms": 34, "contact_atoms_over_3.6_angstrom_from_the_semiconductors": 21, "structure_from_the_learned_potential": {"lattice_angstrom": [[0.0, 7.089, 0.0], [-13.038, 0.0, 0.0], [-1.103, 1.461, 35.388]], "species": ["Pb", "Pb", "Pb", "Pb", "Pb", "Pb", "Pb", "Pb", "Pb", "Pb", "Pb", "Pb", "Se", "Se", "Se", "Cd", "Cd", "Se", "Se", "Se", "Cd", "Se", "Se", "Cd", "Cd", "Cd", "Se", "Cd", "Se", "Cd", "Se", "Cd", "Se", "Cd", "Se", "Cd", "Se", "Cd", "Se", "Cd", "Se", "Cd", "Se", "Cd", "Se", "Cd", "Se", "Cd", "Se", "Cd", "Se", "Cd", "Se", "Cd", "Se", "Cd", "Se", "Cd", "Se", "Cd", "Se", "Cd", "Se", "Cd", "Se", "Cd", "Se", "Cd", "Se", "Cd", "Se", "Cd", "Se", "Cd", "Se", "Cd", "Cd", "Se", "Cd", "Se", "Se", "Se", "Se", "Se", "Pb", "Pb", "Pb", "Pb", "Pb", "Pb", "Pb", "Pb", "Pb", "Pb", "Pb", "Pb", "Pb", "Pb", "Pb", "Pb", "Pb", "Pb", "Pb", "Pb", "Pb", "Pb"], "cartesian_positions_angstrom": [[-1.625, 2.928, -16.201], [-9.816, 0.33, -15.691], [-9.243, 4.217, -15.091], [0.463, 5.568, -16.044], [-2.678, -0.807, -15.507], [-6.855, 1.898, -15.486], [-6.222, 5.702, -15.65], [-4.218, 3.51, -14.473], [-11.992, 2.658, -14.558], [-8.745, 1.083, -12.418], [-4.371, 0.171, -12.489], [-0.05, 0.058, -12.476], [-8.723, 3.944, -12.086], [-4.31, 4.496, -11.762], [-13.014, 4.292, -12.117], [-6.515, 3.558, -10.594], [-2.066, 3.531, -10.65], [-2.198, 0.834, -10.722], [-11.011, 0.812, -10.663], [-6.477, 0.845, -10.656], [-10.951, 3.554, -10.618], [-2.152, 4.388, -8.16], [-6.53, 4.407, -8.117], [-2.175, 7.043, -8.149], [-10.879, -0.046, -8.114], [-6.518, 7.058, -8.104], [-10.867, 4.392, -8.144], [-8.7, 3.525, -6.864], [-8.704, 0.867, -6.922], [-4.334, 3.536, -6.879], [-4.335, 0.872, -6.923], [-13.034, 3.526, -6.865], [-13.055, 0.866, -6.919], [-4.346, 7.088, -4.391], [-4.346, 4.424, -4.391], [-13.038, 7.088, -4.391], [-13.038, 4.424, -4.391], [-8.692, 7.088, -4.391], [-8.692, 4.424, -4.391], [-6.519, 3.544, -3.136], [-6.519, 0.879, -3.136], [-2.173, 3.544, -3.136], [-2.173, 0.879, -3.136], [-10.865, 3.544, -3.136], [-10.865, 0.879, -3.136], [-2.173, 7.088, -0.627], [-2.173, 4.424, -0.627], [-10.865, 7.088, -0.627], [-10.865, 4.424, -0.627], [-6.519, 7.088, -0.627], [-6.519, 4.424, -0.627], [-4.346, 3.544, 0.627], [-4.346, 0.879, 0.627], [-13.038, 3.544, 0.627], [-13.038, 0.879, 0.627], [-8.692, 3.544, 0.627], [-8.692, 0.879, 0.627], [-13.038, 7.088, 3.136], [-13.038, 4.424, 3.136], [-8.692, 7.088, 3.136], [-8.692, 4.424, 3.136], [-4.346, 7.088, 3.136], [-4.346, 4.424, 3.136], [-2.173, 3.544, 4.391], [-2.173, 0.879, 4.391], [-10.865, 3.544, 4.391], [-10.865, 0.879, 4.391], [-6.519, 3.544, 4.391], [-6.519, 0.879, 4.391], [-10.899, 7.104, 6.891], [-10.839, 4.434, 6.883], [-6.587, 7.094, 6.879], [-6.547, 4.422, 6.898], [-2.146, 7.113, 6.909], [-2.185, 4.441, 6.896], [-4.365, 3.525, 8.082], [-13.034, 3.531, 8.041], [-8.724, 0.834, 8.253], [-8.697, 3.517, 8.158], [-13.02, 0.857, 8.248], [-4.382, 0.848, 8.152], [-4.325, 4.368, 10.617], [-8.803, 4.322, 10.683], [-12.75, 4.191, 10.648], [-8.08, -0.053, 10.96], [-4.706, 0.1, 10.885], [-11.883, 1.533, 10.914], [-6.567, 3.138, 11.846], [-1.959, 3.345, 12.214], [-1.608, 7.152, 11.905], [-9.749, 3.442, 14.199], [0.549, 5.201, 13.757], [-9.711, 7.23, 13.827], [-3.256, 7.621, 14.58], [-6.9, 5.196, 14.288], [0.247, 1.586, 14.344], [-6.402, 1.328, 14.787], [-3.978, 3.806, 15.017], [-1.725, 2.068, 17.016], [-1.485, 5.59, 16.416], [-11.412, 6.897, 16.873], [-8.714, 1.726, 17.043], [-11.686, 3.574, 17.017], [-8.481, 5.178, 17.175], [-5.172, 6.248, 17.222], [-5.399, 2.621, 17.813]]}, "structure_relaxed_in_r2scan": {"lattice_angstrom": [[0.0, 7.089, 0.0], [-13.038, 0.0, 0.0], [-1.093, 1.528, 35.492]], "species": ["Pb", "Pb", "Pb", "Pb", "Pb", "Pb", "Pb", "Pb", "Pb", "Pb", "Pb", "Pb", "Se", "Se", "Se", "Cd", "Cd", "Se", "Se", "Se", "Cd", "Se", "Se", "Cd", "Cd", "Cd", "Se", "Cd", "Se", "Cd", "Se", "Cd", "Se", "Cd", "Se", "Cd", "Se", "Cd", "Se", "Cd", "Se", "Cd", "Se", "Cd", "Se", "Cd", "Se", "Cd", "Se", "Cd", "Se", "Cd", "Se", "Cd", "Se", "Cd", "Se", "Cd", "Se", "Cd", "Se", "Cd", "Se", "Cd", "Se", "Cd", "Se", "Cd", "Se", "Cd", "Se", "Cd", "Se", "Cd", "Se", "Cd", "Cd", "Se", "Cd", "Se", "Se", "Se", "Se", "Se", "Pb", "Pb", "Pb", "Pb", "Pb", "Pb", "Pb", "Pb", "Pb", "Pb", "Pb", "Pb", "Pb", "Pb", "Pb", "Pb", "Pb", "Pb", "Pb", "Pb", "Pb", "Pb"], "cartesian_positions_angstrom": [[-1.661, 2.907, -16.092], [-9.809, 0.43, -15.827], [-9.233, 4.348, -15.006], [0.568, 5.508, -16.105], [-2.555, -0.888, -15.503], [-6.857, 1.879, -15.495], [-6.1, 5.739, -15.708], [-4.239, 3.523, -14.374], [-11.955, 2.692, -14.477], [-8.744, 1.042, -12.454], [-4.396, 0.16, -12.52], [-0.123, 0.06, -12.519], [-8.732, 3.919, -12.062], [-4.308, 4.52, -11.67], [-13.011, 4.335, -12.063], [-6.521, 3.546, -10.589], [-2.053, 3.526, -10.635], [-2.214, 0.852, -10.721], [-11.052, 0.835, -10.684], [-6.493, 0.857, -10.652], [-10.96, 3.549, -10.598], [-2.151, 4.401, -8.136], [-6.536, 4.418, -8.102], [-2.182, 7.058, -8.188], [-10.894, -0.021, -8.17], [-6.526, 7.074, -8.132], [-10.864, 4.41, -8.12], [-8.701, 3.513, -6.873], [-8.718, 0.859, -6.917], [-4.336, 3.532, -6.895], [-4.34, 0.867, -6.914], [-13.034, 3.518, -6.874], [-13.061, 0.86, -6.911], [-4.346, 7.088, -4.391], [-4.346, 4.424, -4.391], [-13.038, 7.088, -4.391], [-13.038, 4.424, -4.391], [-8.692, 7.088, -4.391], [-8.692, 4.424, -4.391], [-6.519, 3.544, -3.136], [-6.519, 0.879, -3.136], [-2.173, 3.544, -3.136], [-2.173, 0.879, -3.136], [-10.865, 3.544, -3.136], [-10.865, 0.879, -3.136], [-2.173, 7.088, -0.627], [-2.173, 4.424, -0.627], [-10.865, 7.088, -0.627], [-10.865, 4.424, -0.627], [-6.519, 7.088, -0.627], [-6.519, 4.424, -0.627], [-4.346, 3.544, 0.627], [-4.346, 0.879, 0.627], [-13.038, 3.544, 0.627], [-13.038, 0.879, 0.627], [-8.692, 3.544, 0.627], [-8.692, 0.879, 0.627], [-13.038, 7.088, 3.136], [-13.038, 4.424, 3.136], [-8.692, 7.088, 3.136], [-8.692, 4.424, 3.136], [-4.346, 7.088, 3.136], [-4.346, 4.424, 3.136], [-2.173, 3.544, 4.391], [-2.173, 0.879, 4.391], [-10.865, 3.544, 4.391], [-10.865, 0.879, 4.391], [-6.519, 3.544, 4.391], [-6.519, 0.879, 4.391], [-10.915, 7.101, 6.919], [-10.842, 4.431, 6.865], [-6.596, 7.101, 6.896], [-6.564, 4.43, 6.874], [-2.153, 7.115, 6.932], [-2.192, 4.441, 6.883], [-4.387, 3.51, 8.045], [-13.04, 3.506, 8.03], [-8.729, 0.832, 8.25], [-8.699, 3.514, 8.165], [-13.036, 0.843, 8.275], [-4.393, 0.846, 8.159], [-4.415, 4.373, 10.564], [-8.854, 4.296, 10.685], [-12.677, 4.239, 10.582], [-8.11, -0.102, 10.981], [-4.754, 0.079, 10.92], [-11.673, 1.636, 10.923], [-6.615, 3.215, 11.976], [-1.985, 3.263, 11.926], [-1.504, 7.001, 11.659], [-9.787, 3.545, 14.212], [0.416, 5.151, 13.839], [-9.651, 7.16, 13.94], [-3.084, 7.621, 14.388], [-6.8, 5.221, 14.496], [0.246, 1.491, 14.125], [-6.243, 1.306, 14.884], [-3.736, 3.747, 14.843], [-1.8, 2.11, 17.023], [-1.626, 5.63, 16.533], [-11.532, 6.981, 16.888], [-8.787, 1.974, 17.082], [-11.803, 3.645, 16.973], [-8.551, 5.325, 17.24], [-5.156, 6.172, 17.362], [-5.262, 2.515, 17.83]]}}], "notes_on_the_results": {"notes": ["in cells 1, 2 and 3 the two interfaces together are rich in the semiconductor's anions, as the search could choose among a face's endings and add atoms; a real contact with fewer to draw on could have another barrier", "the chemical potentials given are in the middle of the range that the two crystals allow; the search could add or remove atoms at those, as if from a reservoir, and the interface energy includes what that gained; had the two crystals been their only source, with pure elements left over, the same cells would give about 0.7 J/m², or less if those elements reacted in turn", "at electron barriers under 0.16 eV the Fermi level is inside r²SCAN's own conduction band, whose electrons may hold the barrier up", "in 1 of its 3 cells the two crystals have mixed, so the interface isn't abrupt: the barrier there is that of the mixed layer found, and not of the contact's own crystal and face, and the interface energy includes the heat of that reaction, as far as this thin cell and short search let it go", "in cell 2 the thin contact has sheared, changed its structure or lost its order, as most atoms in its middle have left its crystal's sites, and the interface energy includes what that gained", "the calculated gap is 0.2 to 0.4 eV narrower than the measured one"]}, "run_times": ["structure search with the learned potential PET-MAD, 3 runs (106 to 111 atoms): 466 to 533 s each on 16 vCPUs (AMD EPYC).", "r²SCAN relaxation in our DFT code, 3 runs (106 to 111 atoms): 145 to 232 s each on 16 vCPUs (AMD EPYC, Intel Xeon).", "r²SCAN single point in our DFT code (111 atoms): 1,182 s on 16 vCPUs (Intel Xeon).", "r²SCAN single point in our DFT code, 2 runs (106 to 110 atoms): 177 to 200 s each on 16 vCPUs (AMD EPYC)."]}